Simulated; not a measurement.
{"formula": "KAsOF4", "space_group": "P2_1/c", "property": "elastic stiffness", "method": {"name": "r²SCAN, from the stresses under strains of about 1% with the atoms relaxed, at 0 K", "program": "dft", "known_error": "In our tests of r²SCAN on semiconductors and insulators without moments, the bulk modulus was typically 6% from the measured one (167 crystals), and the shear modulus 4%, mostly too high (57)."}, "notes": ["The constants are the independent ones, in Voigt's notation, with x along a and y in the plane of a and b.", "The first three moduli are a polycrystal's, as Hill's means of Reuss's and Voigt's bounds, and they give the sound speeds and the Debye temperature. The hydrostatic bulk modulus is a single crystal's, in the limit of zero pressure. The minimum conductivity is Cahill's estimate of what vibrations alone would carry in the same solid fully disordered, at high temperature, and isn't the crystal's.", "An elastically stable crystal can still have unstable vibrations.", "The remaining notes are on the crystal's structure and ground state.", "The gap of a halide in r²SCAN is typically 25 to 35% too narrow, by our tests."], "structure": {"cell": {"a": 5.148, "b": 5.732, "c": 14.287, "beta": 109.79}, "sites": [["K", "4e", 0.1566, 0.1315, 0.1504], ["As", "4e", 0.4808, 0.1207, 0.418], ["O", "4e", 0.3111, 0.1112, 0.5088], ["F", "4e", 0.2455, 0.5789, 0.8367], ["F", "4e", 0.2845, 0.6585, 0.52], ["F", "4e", 0.2681, 0.157, 0.8481], ["F", "4e", 0.3426, 0.6116, 0.1684]], "relaxed_in": "r²SCAN", "starting_structure": "a measured one from the Crystallography Open Database"}, "values": {"bulk_modulus_GPa": 18.5, "shear_modulus_GPa": 10.9, "young_modulus_GPa": 27.4, "poisson_ratio": 0.25, "elastically_stable": true, "elastic_constants_GPa": {"C11": 18.6, "C12": 11.2, "C13": 13.2, "C22": 31.9, "C23": 14.0, "C33": 59.4, "C44": 12.3, "C55": 8.7, "C66": 17.2, "C15": -0.2, "C25": -4.9, "C35": 1.1, "C46": -4.2}, "density_g_per_cm3": 3.45, "hydrostatic_bulk_modulus_GPa": 16.3, "bulk_modulus_bounds_GPa": [16.3, 20.7], "shear_modulus_bounds_GPa": [9.4, 12.4], "universal_anisotropy_index": 1.8, "bulk_over_shear_modulus": 1.69, "young_moduli_along_x_y_z_GPa": [13.2, 21.6, 47.8], "linear_compressibilities_along_x_y_z_per_TPa": [41.2, 16.9, 3.51], "longitudinal_sound_speed_km_per_s": 3.1, "transverse_sound_speed_km_per_s": 1.78, "mean_sound_speed_km_per_s": 1.98, "debye_temperature_K": 243, "minimum_lattice_thermal_conductivity_W_per_m_K": 0.63}, "ground_state": {"method": "r²SCAN", "program": "dft", "energy_above_hull_meV_per_atom": 0, "magnetic_order": "none"}, "run_times": {"this_property": ["r²SCAN relaxation in a fixed cell for the elastic constants, 9 runs (28 atoms, 48 k-points): from 15 s (3 steps) to 38 s (6 steps) on 16 vCPUs (AMD EPYC), summing to 3.6 min."]}}